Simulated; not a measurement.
{"formula": "LaLuO3", "space_group": "Pnma", "property": "point defect", "of": {"defect": "O vacancy", "site": ["O", "4c", 0.4498, 0.25, 0.62]}, "method": {"name": "DD-RSH-CAM supercell at one k-point, with the atoms held where r²SCAN left them after a search in PBEsol, and corrected for its size", "program": "VASP 6.6.1, with our DFT code for the band gap and the permittivities, and pydefect 0.10.1 for the correction", "known_error": "Seven anion vacancies' levels were 0.2 eV from measured ones on average."}, "notes": ["Each charge's spin was chosen at a k-point that splits degenerate levels, and in PBEsol unless another came close there, so a higher one may be the true one.", "In our tests on nine oxides of Zn, Cd or main-group metals, DD-RSH-CAM's gap was always wider than the measured one, by 0.7 eV on average. So this gap may be too wide, and levels may lie nearer one edge or both than is given.", "The remaining notes are on the crystal's structure and ground state.", "The gap in r²SCAN is typically 20 to 30% too narrow, by our tests."], "caution": "Some of these results are doubtful; see the notes after them.", "structure": {"cell": {"a": 6.009, "b": 8.373, "c": 5.818}, "sites": [["La", "4c", 0.0491, 0.25, 0.4856], ["Lu", "4a", 0, 0, 0], ["O", "4c", 0.4498, 0.25, 0.62], ["O", "8d", 0.1963, 0.5637, 0.6947]], "relaxed_in": "r²SCAN", "starting_structure": "a calculated one from the Materials Project"}, "values": {"host_band_gap_eV": 7.59, "stable_charges": [2, 1, 0, -2], "further_charges_may_be_stable": true, "transition_levels": [{"charges": "+2/+1", "above_valence_band_eV": 3.81, "below_conduction_band_eV": 3.78}, {"charges": "+1/0", "above_valence_band_eV": 4.92, "below_conduction_band_eV": 2.67}, {"charges": "0/-2", "above_valence_band_eV": 6.48, "below_conduction_band_eV": 1.11}]}, "ground_state": {"method": "r²SCAN", "program": "our DFT code", "energy_above_hull_meV_per_atom": 0, "magnetic_order": "none"}, "notes_on_the_results": {"notes": ["Charges from +2 to −4 were calculated, in a supercell of 80 atoms whose images lie 11.6 Å apart. There, at one mean-value k-point, away from Γ, VASP relaxed 18 defect structures with PBEsol, and then, with r²SCAN, the best at each charge that the defect held. A relaxation stops, often at its first step in the second functional, once it is predicted to gain under 4 meV more in the first or 8 meV in the second, and that gain is counted. One that runs out of steps may have up to 50 meV left. The size correction (after Kumagai and Oba) uses a static permittivity of 27 to 39 by axis. Of two sites it is on the one that is lowest at a charge of +2, by 0.08 eV in PBEsol. Its other charges were started only there, and on another site its levels may differ.", "VASP then ran DD-RSH-CAM on seven of the defect's structures and on the perfect cell, with the atoms held. Those are the states that were stable in r²SCAN or might become so, and the hybrid hasn't tested any other charge. The valence-band top is the perfect cell's highest level, moved by r²SCAN's step from its k-point to the true top, and the gap of 7.6 eV is DD-RSH-CAM's by our DFT code. DD-RSH-CAM's share of exact exchange falls from 100% at short range to 23% at long range, which is the inverse of the crystal's electronic permittivity, and is half way between at 0.3 Å.", "The study in r²SCAN has these doubts. A charge more negative than −2 would be unusual for this defect, and isn't counted. Whether a charge more negative than −2 is stable isn't known, since that turns on an energy that this method can't give. The hybrid ran only on its structures, so a level beside a charge of −3 isn't settled here either.", "As the Fermi level rises through the gap, the defect's charge seems to go from +2 to +1, then 0, then −2, then −3, then −4. (+2/+1) lies 3.81 eV above the valence-band top and 3.78 eV below the conduction-band bottom. (+1/0) lies 4.92 eV above the valence-band top and 2.67 eV below the conduction-band bottom. (0/−2) lies 6.48 eV above the valence-band top and 1.11 eV below the conduction-band bottom. It takes more than one electron at once, but there the charge −1 lies 0.02 eV higher, so near that a negative U isn't shown. (−2/−3) isn't settled, and came out 6.76 eV above the valence-band top and 0.83 eV below the conduction-band bottom. (−3/−4) isn't settled, and came out 6.98 eV above the valence-band top and 0.61 eV below the conduction-band bottom.", "Counting from the valence-band top, the study from r²SCAN's energies, in HSE06's gap of 6.4 eV, has (+2/+1) at 3.08 eV; (+1/0) at 4.10 eV; (0/−2) at 5.39 eV; (−2/−3) at 5.68 eV; (−3/−4) at 5.87 eV. That puts (+2/+1) 3.28 eV, (+1/0) 2.27 eV, (0/−2) 0.97 eV, (−2/−3) 0.68 eV and (−3/−4) 0.49 eV below HSE06's conduction-band bottom. Not all of that study's levels are settled.", "At a charge of +2, its 2 nearest Lu (at first 2.23 Å away) move about 0.2 Å outwards, and its 2 nearest La (at first 2.37 to 2.53 Å away) move about 0.15 Å outwards. At a charge of +1, with one unpaired electron and 67% of the atoms' spin on two La and two Lu, its 2 nearest Lu (at first 2.23 Å away) move about 0.1 Å outwards, and its 2 nearest La (at first 2.37 to 2.53 Å away) move about 0.1 Å outwards. At a charge of 0, its 2 nearest Lu (at first 2.23 Å away) move by under 0.05 Å on average, and its 2 nearest La (at first 2.37 to 2.53 Å away) move about 0.1 Å outwards. At a charge of −2, with two unpaired electrons and 83% of the atoms' spin on four La and two Lu, its 2 nearest Lu (at first 2.23 Å away) move about 0.2 Å inwards, and its 2 nearest La (at first 2.37 to 2.53 Å away) move about 0.05 Å outwards. At a charge of −3, with one unpaired electron and 73% of the atoms' spin on two La and two Lu, its 2 nearest Lu (at first 2.23 Å away) move about 0.3 Å inwards, and its 2 nearest La (at first 2.37 to 2.53 Å away) move about 0.05 Å outwards.", "Much of the conduction-band bottom lies on La, whose 4f levels r²SCAN misplaces, so the defect's levels are less sure than usual. At a charge of −3 or −4 the defect has more electrons than its kind usually holds. The extra electrons may be trapped on the host's atoms beside it, and no run shows whether they would be lower if trapped far away."]}, "run_times": {"this_property": ["Our DFT code, r²SCAN DFPT permittivity and Born charges with their ground state (20 atoms, 36 k-points, further k-points of its own for the field's response): 15 s on 16 vCPUs (AMD EPYC).", "Our DFT code, RPA@r²SCAN dielectric matrix at one q-point with its ground state (20 atoms, 2 k-points, 1,221 empty bands, 150 eV screening cutoff): 33 s on 16 vCPUs (AMD EPYC).", "Our DFT code, DD-RSH-CAM single point (20 atoms, 24 k-points): 97 s on 16 vCPUs (AMD EPYC).", "Our DFT code, DD-RSH-CAM's screened stand-in single point with band energies (20 atoms, 24 k-points, bands at 1 k-point): 2.0 min on 16 vCPUs (AMD EPYC).", "Our DFT code, r²SCAN single point (20 atoms, 36 k-points): 9 s on 4 vCPUs (Intel Xeon 6975P-C).", "Our DFT code, HSE06 single point with band energies (20 atoms, 24 k-points, bands at 1 k-point): 79 s on 16 vCPUs (AMD EPYC).", "Our DFT code, r²SCAN single point with band energies (20 atoms, 64 k-points, bands at 4 k-points): 56 s on 4 vCPUs (Intel Xeon).", "Our DFT code, r²SCAN DFPT Γ-point phonons, permittivity and Born charges with their ground state (20 atoms, 36 k-points, further k-points of its own for the field's response): 2.8 min on 4 vCPUs (Intel Xeon 6975P-C).", "pydefect, finite-size charge corrections, 28 runs: 1 to 4 s each on 4 vCPUs, summing to 64 s.", "Its runs, timed or not, include those on the perfect crystal, and the semilocal search for the defect's structures."]}}